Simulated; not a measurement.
{"formula": "CsRb2GaAs2", "space_group": "Ibam", "property": "Bader charges", "method": {"name": "r²SCAN+rVV10, with Bader's analysis of the density", "program": "our DFT code", "known_error": "In our tests on over 100 crystals, our DFT code's and VASP's mean charges of an element differed by 0.01 e in the median, and by about 0.3 e at most, in perchlorates, where our DFT code's match a calculation with all the electrons."}, "notes": ["A Bader charge is not an oxidation state: in a salt it's usually smaller, and in an alloy it also counts how the atoms share the space.", "Our own script averages the atoms' charges, and gives any maximum of the density on a bond between two like atoms of a non-metal or metalloid to those atoms."], "caution": "The crystal's structure or ground state is in some doubt; see the notes after the results.", "values": {"mean_charges_e": {"Cs": 0.65, "Rb": 0.73, "Ga": 0.57, "As": -1.34}, "mean_basin_volumes_Å3": {"Cs": 38.8, "Rb": 32.7, "Ga": 17.2, "As": 44.2}}, "structure": {"cell": {"a": 8.53, "b": 14.317, "c": 6.928}, "sites": [["Cs", "4a", 0, 0, 0.25], ["Rb", "8j", 0.1997, 0.3242, 0], ["Ga", "4b", 0.5, 0, 0.25], ["As", "8j", 0.1642, 0.5888, 0]], "relaxed_in": "r²SCAN+rVV10", "starting_structure": "a calculated one from the Alexandria database"}, "ground_state": {"method": "r²SCAN+rVV10", "program": "our DFT code", "energy_above_hull_meV_per_atom": 39, "magnetic_order": "none"}, "notes_on_the_results": {"notes": ["The remaining notes are on the crystal's structure and ground state.", "At its size, the gap in r²SCAN+rVV10 is typically 20 to 40% too narrow, by our tests, and can be under half the real one."]}, "run_times": {"this_property": ["Our DFT code, r²SCAN+rVV10 single point with Bader charges (12 atoms, 120 k-points): 65 s on 4 vCPUs (Intel Xeon)."]}}